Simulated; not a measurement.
{"formula": "Zr5Fe4Ir", "space_group": "P4/mmm", "property": "electric field gradients and quadrupole couplings", "method": {"name": "r²SCAN", "program": "dft", "known_error": "These runs use the DFT code's usual PAW data, as the ground state did."}, "notes": ["The gradients are for atoms at rest. Vzz is the tensor's principal value of largest size. A coupling is the size of eQVzz/h, for the isotope's tabulated quadrupole moment Q (Stone, IAEA, INDC(NDS)-0833, 2021). A site's number counts its element's sites in the structure's order.", "Spin–orbit coupling is left out, which can move the gradients at and beside Ir. In our tests it moved some heavy elements' by next to nothing, and Bi's in Bi₂Se₃ by over half.", "The gradients are those of the magnetic state, whose order, uneven filling of the orbitals or slight distortion can give a site a gradient or an asymmetry that the structure's symmetry forbids. Where it makes a site's atoms differ, the largest is given. An NQR line leaves out the hyperfine field of that order, which would split it.", "The remaining notes are on the crystal's structure and ground state.", "r²SCAN puts the magnetic metals Cr, Fe and Co too low in energy beside many of their compounds, so one that has been made can seem unstable, most of all where that element is among its competing phases.", "r²SCAN can give a metal moments that are too large, or that the real one lacks, and can choose the wrong order."], "caution": "The crystal's structure or ground state is in some doubt; see the notes after the results.", "values": {"sites": {"Zr1": {"Vzz_1e21_V_per_m2": -0.54, "asymmetry": 0.0, "isotope": "91Zr", "quadrupole_coupling_size_MHz": 2.3, "highest_NQR_line_MHz": 0.691}, "Zr2": {"Vzz_1e21_V_per_m2": -1.01, "asymmetry": 0.0, "isotope": "91Zr", "quadrupole_coupling_size_MHz": 4.31, "highest_NQR_line_MHz": 1.29}, "Zr3": {"Vzz_1e21_V_per_m2": 0.56, "asymmetry": 0.0, "isotope": "91Zr", "quadrupole_coupling_size_MHz": 2.4, "highest_NQR_line_MHz": 0.72}, "Ir": {"Vzz_1e21_V_per_m2": -12.9, "asymmetry": 0.0, "Vzz_axis": "along c", "isotope": "191Ir", "quadrupole_coupling_size_MHz": 254, "highest_NQR_line_MHz": 127}, "Fe1": {"Vzz_1e21_V_per_m2": 0.2, "asymmetry": 0.0}, "Fe2": {"Vzz_1e21_V_per_m2": 1.11, "asymmetry": 0.0}}}, "structure": {"cell": {"a": 3.227, "c": 16.231}, "sites": [["Zr", "1a", 0, 0, 0], ["Zr", "2g", 0, 0, 0.1999], ["Zr", "2g", 0, 0, 0.395], ["Ir", "1d", 0.5, 0.5, 0.5], ["Fe", "2h", 0.5, 0.5, 0.0996], ["Fe", "2h", 0.5, 0.5, 0.3013]], "relaxed_in": "r²SCAN", "starting_structure": "a guess, made by putting other elements into a known structure and scaling its cell"}, "ground_state": {"method": "r²SCAN", "program": "dft", "energy_above_hull_meV_per_atom": 127, "magnetic_order": "ferrimagnetic", "kind_of_order_is_decided_in_this_method": false}, "notes_on_the_results": {"notes": ["By Löwdin's projections in the DFT code, Ir's d orbitals hold 8.03 electrons, and dxy + dx²−y² − (dxz + dyz)/2 − dz² is +0.04, with z along the axis of Vzz. These counts move charge from anions to cations, so they compare only between sites with like neighbours, and to about 0.03 electron. A positive imbalance makes Vzz more positive, but uneven p orbitals, which aren't counted, often outweigh it.", "The gradient at Ir is less sure than the known error says.", "At Zr1, Zr2, Zr3, Fe1 and Fe2, a coarser mesh of k-points may change the gradient by up to a quarter, or by 0.04 × 10²¹ V/m² where it is small.", "The remaining notes are on the crystal's structure and ground state.", "The magnetic order is undecided, since the lowest states are too close to rank with confidence."]}, "run_times": {"this_property": ["r²SCAN single point with electric field gradients (10 atoms, 2,352 k-points, spin-polarised): 96 s on 16 vCPUs (Intel Xeon).", "r²SCAN single point with electric field gradients on a coarser k-mesh as a check (10 atoms, 1,176 k-points, spin-polarised): 4.7 min on 4 vCPUs (Intel Xeon).", "r²SCAN single point (10 atoms, 484 k-points, spin-polarised): 2.5 min on 4 vCPUs (AMD EPYC).", "Together these used 54 vCPU-minutes."]}}